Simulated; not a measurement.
{"formula": "LaYBiTe", "space_group": "R3m", "property": "relaxed structure and formation energy", "method": {"name": "r²SCAN+rVV10", "program": "our DFT code"}, "notes": ["A learned potential took the relaxation's first steps, and DFT finished it. No distortion of lower symmetry was looked for, except any that an order of spins or orbitals brings, so the crystal may be unstable against one.", "The values with spin–orbit coupling rest on a further run, with no atom moved. All the others leave it out. In our tests on six compounds, our DFT code and VASP differed by 0.01 eV per atom on average in the coupling's effect on the formation energy.", "The hull is built from a list of measured and predicted phases of these elements, in the same method. Most of those were relaxed by a learned potential and then loosely by DFT, which in a few left the potential's cell as it was.", "In our tests the cohesive energies of 22 transition metals missed by 0.4 eV per atom on average, and a compound carries its elements' errors in proportion.", "Without spin–orbit coupling, which lowers free atoms of Tl, Pb, Bi and Po, the cohesive energy is too high.", "The states at the Fermi level are averaged over about 0.1 eV.", "Our list of phases has no other structure of this formula, so none was compared."], "structure": {"cell": {"a": 4.515, "c": 22.08}, "sites": [["La", "3a", 0, 0, 0], ["Y", "3a", 0, 0, 0.5017], ["Bi", "3a", 0, 0, 0.2461], ["Te", "3a", 0, 0, 0.756]], "relaxed_in": "r²SCAN+rVV10", "before_relaxation": {"source": "a calculated one from the Alexandria database", "space_group": "R3m", "cell": {"a": 4.545, "c": 22.123}, "sites": [["La", "3a", 0, 0, 0], ["Y", "3a", 0, 0, 0.5005], ["Bi", "3a", 0, 0, 0.2459], ["Te", "3a", 0, 0, 0.7552]]}}, "values": {"formation_energy_eV_per_atom": -1.481, "energy_above_hull_meV_per_atom": 16, "cohesive_energy_eV_per_atom": 4.89, "band_gap_eV": 0.0, "states_at_fermi_level_per_eV_per_atom": 0.43, "unenhanced_sommerfeld_coefficient_mJ_per_K2_per_mol_of_atoms": 1.01, "density_g_per_cm3": 7.21, "volume_Å3_per_atom": 32.48, "magnetic_order": "none", "formation_energy_with_spin_orbit_eV_per_atom": -1.467, "band_gap_with_spin_orbit_eV": 0.0, "states_at_fermi_level_with_spin_orbit_per_eV_per_atom": 0.43, "dimensions_of_bonding": 3, "is_polar": true, "nearest_neighbours_Å": {"Y–Bi": 3.12, "Y–Te": 3.14, "La–Bi": 3.24}, "neighbours": {"La": "3 Bi at 3.24 Å and 3 Te at 3.27 Å", "Y": "3 Bi at 3.12 Å and 3 Te at 3.14 Å", "Bi": "3 Y at 3.12 Å and 3 La at 3.24 Å", "Te": "3 Y at 3.14 Å and 3 La at 3.27 Å [TeY₃La₃ octahedron]"}, "lowest_mixture_of_other_formulas": [{"formula": "Y6Bi5Te", "space_group": "C2/m", "share_of_atoms": 0.5, "formation_energy_eV_per_atom": -1.234, "structure_is_from": "Alexandria"}, {"formula": "LaTe", "space_group": "Fm-3m", "share_of_atoms": 0.333, "formation_energy_eV_per_atom": -1.842, "structure_is_from": "the Materials Project"}, {"formula": "La2BiTe", "space_group": "I4_1/amd", "share_of_atoms": 0.167, "formation_energy_eV_per_atom": -1.598, "structure_is_from": "Alexandria"}], "energy_above_that_mixture_meV_per_atom": 16}, "notes_on_the_results": {"notes": ["Through its 3 Te, La shares edges with 3 Y, and corners with 6 La (La–Te–La 87°) and 3 Y. Through its 3 Te, Y shares edges with 3 La, and corners with 3 La and 6 Y (Y–Te–Y 92°). That count leaves out Bi.", "The formation energy is relative to double hcp La, hcp Y (ferromagnetic in r²SCAN+rVV10, unlike the real metal; the moments lower that metal by about 40 meV per Y atom), rhombohedral Bi and trigonal Te.", "No lower state came from starting with parallel or opposed spins."], "on_the_method": {"known_error": "On compounds with a large volume per atom in our tests, it missed measured formation enthalpies by 0.06 eV per atom and volumes by 1.7% on average. Its competing phases and elements may have used any of our builds. Put on one zero, their energies agreed within 0.13 meV per atom in nine of ten, but about one magnetic run in fifty ended in another state."}}, "run_times": {"relaxation_and_ground_state": ["The learned potential PET-MAD, first guess at the structure, which DFT may not use (4 atoms): 12 s on 4 vCPUs (AMD EPYC).", "Our DFT code, r²SCAN+rVV10 single point, 6 runs: from 9 s (4 atoms, 64 k-points, spin-polarised) to 21 s (8 atoms, 128 k-points, spin-polarised, light settings) on 4 vCPUs (AMD EPYC), summing to 76 s.", "Our DFT code, r²SCAN+rVV10 single point, 2 runs (8 atoms, 128 k-points, spin-polarised, light settings): 9 to 12 s each on 16 vCPUs (AMD EPYC).", "Our DFT code, r²SCAN+rVV10 relaxation (4 atoms, 256 k-points, 5 steps): 17 s on 4 vCPUs (AMD EPYC).", "Our DFT code, r²SCAN+rVV10 relaxation (4 atoms, 1,728 k-points, 4 steps): 17 s on 16 vCPUs (AMD EPYC).", "Our DFT code, r²SCAN+rVV10 single point with band energies (4 atoms, 392 k-points, bands at 180 k-points): 24 s on 4 vCPUs (AMD EPYC).", "Our DFT code, r²SCAN+rVV10 single point with density of states (4 atoms, 1,323 k-points): 11 s on 16 vCPUs (AMD EPYC).", "Our DFT code, r²SCAN+rVV10+SOC single point with density of states (4 atoms, 1,323 k-points): 22 s on 16 vCPUs (AMD EPYC).", "Together these used 28 vCPU-minutes."]}}